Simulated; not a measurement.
{"formula": "PtHg2", "space_group": "P4/mmm", "property": "relaxed structure and ground state", "method": {"name": "r²SCAN+D4", "program": "dft", "in_general": "The crystal is relaxed with density functional theory in a plane-wave PAW code, using r²SCAN+D4, with spin. That is r²SCAN, a meta-GGA functional, with the D4 correction for dispersion forces. DFT starts from a learned potential's guess (PET-MAD or PET-OMat) where that lies near the starting structure, and from the starting structure too where the guess goes far. A few collinear magnetic orders are tried wherever a moment survives, and the relaxation keeps the starting symmetry unless such an order lowers it. All this is at 0 K, for perfectly ordered crystals, without zero-point energy, spin–orbit coupling or a Hubbard U. D4 adds an attraction between pairs of atoms, whose strength goes by their elements, their numbers of neighbours and their estimated charges, and a term for triples. For many elements the pairs' strength can change abruptly with the number of neighbours, which put steps of up to 40 meV per atom in the energies of their measured crystals as we scaled the cells. Such steps turned up with Be, Na, Mg, K, Ca, Cr, Mn, Fe, Co, Ni, Rb, Sr, Tc, Ru, Pd, In, Sn, Cs, Ba, Eu, Re, Os, Tl and Pb, though seldom with some of them. Smaller ones, of up to about 7 meV per atom, also turned up with some of the other elements, most often Mo and W."}, "structure": {"cell": {"a": 4.741, "c": 2.948}, "sites": [["Pt", "1a", 0, 0, 0], ["Hg", "2e", 0, 0.5, 0.5]], "relaxed_in": "r²SCAN+D4", "starting_structure": "a measured one from the Crystallography Open Database", "before_relaxation": {"space_group": "P4/mmm", "cell": {"a": 4.687, "c": 2.913}, "sites": [["Pt", "1a", 0, 0, 0], ["Hg", "2e", 0, 0.5, 0.5]]}}, "values": {"volume_Å3_per_atom": 22.08, "density_g_per_cm3": 14.95, "formation_energy_eV_per_atom": -0.103, "band_gap_eV": 0.0, "magnetic_order": "none"}, "measured": ["Measured at an unlisted temperature: a = 4.687 Å and c = 2.913 Å (Monatshefte für Chemie 84, 211, 1953; COD 1523216). The relaxed volume is 3.5% larger."], "notes_on_the_results": {"notes": ["Relaxed PtHg₂: space group P4/mmm, 3 atoms in the primitive cell, 22.08 Å³ per atom, 14.95 g/cm³", "Neighbours: Pt has 8 Hg at 2.79 Å and 2 Pt at 2.95 Å. Hg has 4 Pt at 2.79 Å and 6 Hg (2 at 2.95 and 4 at 3.35 Å).", "Formation energy: −0.103 eV per atom, from fcc Pt (space group Fm-3m) and solid Hg (space group R-3m).", "Magnetism: no moments. No lower state came from starting with parallel spins.", "Band gap (r²SCAN+D4): none, so it is a metal. The density of states at the Fermi level, averaged over about 0.1 eV, is 0.30 per eV per atom."]}, "run_times": {"this_calculation": ["r²SCAN+D4 single point, 4 runs (3 atoms): from 4 s (504 k-points, light settings) to 30 s (504 k-points, spin-polarised, light settings) on 4 vCPUs, summing to 44 s.", "r²SCAN+D4 relaxation (3 atoms, 576 k-points, 5 steps): 44 s on 4 vCPUs (Intel Xeon).", "r²SCAN+D4 relaxation (3 atoms, 3,000 k-points, 6 steps): 18 s on 16 vCPUs (AMD EPYC).", "r²SCAN+D4 single point with band energies (3 atoms, 648 k-points, bands at 301 k-points): 11 s on 4 vCPUs (Intel Xeon).", "Together these used 11 vCPU-minutes."]}}